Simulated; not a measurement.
{"formula": "Cr2XeF10", "space_group": "P-1", "property": "one free layer's structure and bands, and the energy to peel it off the crystal", "method": {"name": "r²SCAN+U+rVV10 (U = 1 eV on Cr), with HSE06 for the gap that is marked so", "program": "dft", "known_error": "Layers with moments or a Hubbard U are all but untested against measurement, and in our tests of r²SCAN+rVV10 on others its exfoliation energies lay within the wide scatter of measurements for three crystals and 35% under the one measurement for a fourth, the gaps of 11 monolayers were on average a fifth narrower than tunnelling spectra give on a substrate (which itself narrows them), and the ionisation energies of three dichalcogenides were within 0.15 eV of the usual values on a substrate, so that with the narrow gaps their affinities came out 0.4 to 0.6 eV too large, while wide-gap BN's ionisation energy was 1.5 eV too small. Those tests were all without HSE06."}, "notes": ["Here k is in the reciprocal vectors of the layer's cell.", "The layer's gap and levels depend on the Hubbard U, and on the program: in our tests on three such layers, two programs' gaps differed by 0.03 to 0.5 eV.", "The layer's other figures leave out spin–orbit coupling.", "The free layer keeps the order of spins that it has within the crystal, and no other was tried.", "The shortest contact between the crystal's layers is F–F.", "The layer was relaxed with about 14 Å of vacuum between its images, keeping its symmetry, and wasn't tested for distortions or unstable vibrations. Its cell is converged to about 0.3% by its stress, with any steps made between relaxations in fixed cells.", "The space group and the ground state are the bulk crystal's, as are the sizes of the errors in the later notes, though their warnings about the method hold for the layer too.", "The remaining notes are on the crystal's structure and ground state.", "In our tests on five chlorides and bromides, the gap in r²SCAN with a U was up to 1.5 eV too narrow. We have tested no fluoride, whose gap may be several eV too narrow.", "r²SCAN+U+rVV10 can choose the wrong magnetic order, or give one to a crystal that really has none."], "caution": "Some of these results are doubtful; see the notes after them.", "structure": {"free_layer": {"layer_group_in_its_standard_setting": "p-1", "cell": {"a": 9.099, "b": 10.166, "gamma": 102.37}, "columns": ["element", "x", "y", "height_Å", "moment_within_its_sphere_μB"], "atoms": [["Cr", 0.0857, 0.0853, -2.425, -1.57], ["Cr", 0.249, 0.4488, -1.853, -1.54], ["Cr", 0.7438, 0.9257, -0.893, -1.56], ["Cr", 0.3398, 0.7791, -0.727, 1.55], ["Cr", 0.6602, 0.2209, 0.727, 1.55], ["Cr", 0.2562, 0.0743, 0.893, -1.56], ["Cr", 0.751, 0.5512, 1.853, -1.54], ["Cr", 0.9143, 0.9147, 2.425, -1.57], ["Xe", 0.4966, 0.1765, -3.259, 0.0], ["Xe", 0.877, 0.5394, -2.515, 0.0], ["Xe", 0.123, 0.4606, 2.515, 0.0], ["Xe", 0.5034, 0.8235, 3.259, 0.0], ["F", 0.9775, 0.1325, -3.661, 0.0], ["F", 0.2573, 0.1219, -3.6, -0.01], ["F", 0.3189, 0.4212, -3.435, 0.0], ["F", 0.7138, 0.2233, -3.144, 0.0], ["F", 0.0887, 0.5011, -3.058, 0.0], ["F", 0.0553, 0.917, -2.799, 0.01], ["F", 0.7034, 0.932, -2.56, 0.01], ["F", 0.6757, 0.5698, -2.192, 0.0], ["F", 0.3916, 0.8905, -2.067, 0.0], ["F", 0.3467, 0.6334, -1.895, 0.0], ["F", 0.1349, 0.265, -1.827, -0.01], ["F", 0.9278, 0.0567, -1.156, -0.03], ["F", 0.2215, 0.0611, -1.036, 0.0], ["F", 0.3864, 0.4077, -0.883, 0.0], ["F", 0.8402, 0.7983, -0.872, 0.01], ["F", 0.1484, 0.7574, -0.871, 0.0], ["F", 0.6541, 0.3228, -0.679, -0.01], ["F", 0.1237, 0.48, -0.627, 0.01], ["F", 0.5634, 0.8078, -0.505, -0.03], ["F", 0.651, 0.0706, -0.498, 0.01], ["F", 0.349, 0.9294, 0.498, 0.01], ["F", 0.4366, 0.1922, 0.505, -0.03], ["F", 0.8763, 0.52, 0.627, 0.01], ["F", 0.3459, 0.6772, 0.679, -0.01], ["F", 0.8516, 0.2426, 0.871, 0.0], ["F", 0.1598, 0.2017, 0.872, 0.01], ["F", 0.6136, 0.5923, 0.883, 0.0], ["F", 0.7785, 0.9389, 1.036, 0.0], ["F", 0.0722, 0.9433, 1.156, -0.03], ["F", 0.8651, 0.735, 1.827, -0.01], ["F", 0.6533, 0.3666, 1.895, 0.0], ["F", 0.6084, 0.1095, 2.067, 0.0], ["F", 0.3243, 0.4302, 2.192, 0.0], ["F", 0.2965, 0.068, 2.56, 0.01], ["F", 0.9447, 0.083, 2.799, 0.01], ["F", 0.9113, 0.4989, 3.058, 0.0], ["F", 0.2862, 0.7767, 3.144, 0.0], ["F", 0.6811, 0.5788, 3.435, 0.0], ["F", 0.7427, 0.8781, 3.6, -0.01], ["F", 0.0225, 0.8675, 3.661, 0.0]], "relaxed_in": "r²SCAN+U+rVV10 (U = 1 eV on Cr)"}, "bulk_crystal": {"cell": {"a": 8.356, "b": 9.118, "c": 10.274, "alpha": 77.2, "beta": 81.11, "gamma": 87.84}, "sites": [["Cr", "2i", 0.0856, 0.3406, 0.2085], ["Cr", "2i", 0.1039, 0.7443, 0.0608], ["Cr", "2i", 0.2143, 0.2522, 0.5241], ["Cr", "2i", 0.2899, 0.0802, 0.8749], ["Xe", "2i", 0.2999, 0.8784, 0.4301], ["Xe", "2i", 0.4223, 0.4843, 0.7745], ["F", "2i", 0.0554, 0.6496, 0.926], ["F", "2i", 0.0611, 0.5635, 0.1845], ["F", "2i", 0.0674, 0.1275, 0.5109], ["F", "2i", 0.0895, 0.654, 0.6744], ["F", "2i", 0.0946, 0.3886, 0.5781], ["F", "2i", 0.1066, 0.1494, 0.2291], ["F", "2i", 0.1036, 0.8394, 0.1871], ["F", "2i", 0.1306, 0.2233, 0.9204], ["F", "2i", 0.1291, 0.9287, 0.9263], ["F", "2i", 0.2213, 0.3493, 0.3395], ["F", "2i", 0.2154, 0.1389, 0.7056], ["F", "2i", 0.2541, 0.3927, 0.0827], ["F", "2i", 0.262, 0.6787, 0.4023], ["F", "2i", 0.3068, 0.7059, 0.0277], ["F", "2i", 0.3375, 0.0457, 0.0348], ["F", "2i", 0.3617, 0.0925, 0.4596], ["F", "2i", 0.405, 0.3306, 0.5222], ["F", "2i", 0.4259, 0.9627, 0.806], ["F", "2i", 0.4099, 0.7003, 0.7382], ["F", "2i", 0.4452, 0.2393, 0.8161]], "relaxed_in": "r²SCAN+U+rVV10 (U = 1 eV on Cr)", "starting_structure": "a calculated one from the Materials Project"}}, "values": {"exfoliation_energy_meV_per_Å2": 17.4, "exfoliation_energy_meV_per_atom": 31, "layer_band_gap_eV": 0.78, "layer_gap_is_direct": null, "layer_least_direct_gap_within_one_spin_eV": 0.78, "layer_least_direct_gap_at": "k = (0, 0.5)", "layer_band_gap_hse06_eV": 2.67, "layer_band_gap_with_spin_orbit_eV": 0.78, "layer_ionisation_energy_eV": 7.83, "layer_electron_affinity_eV": 7.05, "layer_magnetic_order": "ferrimagnetic", "layer_net_moment_μB_per_formula_unit": 2.0, "layer_thickness_between_outermost_nuclei_Å": 7.32, "layer_strain_when_freed_percent": {"least": -1.1, "greatest": 0.0}, "layer_spacing_in_the_crystal_Å": 8.26, "shortest_contact_between_layers_Å": 2.74}, "ground_state": {"method": "r²SCAN+U+rVV10", "program": "dft", "energy_above_hull_meV_per_atom": 3, "magnetic_order": "ferrimagnetic", "kind_of_order_is_decided_in_this_method": false}, "notes_on_the_results": {"notes": ["The layer's gap comes out indirect, with its valence top at Γ and its conduction bottom at k = (0, 0.5), but by under 0.1 eV, too little for the method to settle.", "In HSE06, by the DFT code, at the same positions and without spin–orbit coupling, the layer's gap is 2.67 eV. The crystal's gap in HSE06 is 2.65 eV.", "In the DFT code's r²SCAN+U+rVV10, the layer's gap is 0.78 eV with spin–orbit coupling and 0.78 eV without. The run with the coupling was started with the spins along the layer's normal.", "Its electrons with a Hubbard U keep the orbitals that they fill in the crystal.", "The remaining notes are on the crystal's structure and ground state.", "The magnetic order is undecided, since the lowest states are too close to rank with confidence."]}, "run_times": {"this_property": ["r²SCAN+U+rVV10 single point, 14 runs (52 atoms, spin-polarised): from 52 s to 2.1 min (both of those: 60 k-points) on 16 vCPUs, summing to 23 min.", "r²SCAN+U+rVV10 relaxation in a fixed cell, 5 runs (52 atoms, 12 k-points, spin-polarised, cell with vacuum): from 2.5 min to 4.4 min (both of those: 8 steps) on 16 vCPUs (Intel Xeon), summing to 17 min.", "r²SCAN+U+rVV10 single point with band energies, 5 runs (52 atoms, spin-polarised, cell with vacuum): from 1.7 min (9 k-points, bands at 19 k-points) to 12 min (12 k-points, bands at 90 k-points) on 16 vCPUs (Intel Xeon), summing to 29 min.", "HSE06 single point with band energies, 2 runs (52 atoms, spin-polarised): 2.3 min (12 k-points, bands at 2 k-points) and 4.8 min (4 k-points, bands at 3 k-points, cell with vacuum) on 32 vCPUs (Intel Xeon).", "r²SCAN+U+rVV10+SOC single point with band energies (52 atoms, 9 k-points, bands at 19 k-points, cell with vacuum): 13 min on 16 vCPUs (Intel Xeon).", "Together these used 26 vCPU-hours."]}}